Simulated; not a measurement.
{"formula": "YAlC", "space_group": "Cmcm", "property": "electric field gradients and quadrupole couplings", "method": {"name": "r²SCAN+rVV10", "program": "dft", "known_error": "In our tests on 74 crystals, 83 quadrupole couplings of various elements lay typically 10% from the measured ones, and within 25% four times in five, though small ones can be far off."}, "notes": ["The gradients are for atoms at rest. Vzz is the tensor's principal value of largest size. A coupling is the size of eQVzz/h, for the isotope's tabulated quadrupole moment Q (Stone, IAEA, INDC(NDS)-0833, 2021)."], "caution": "Some of these results are doubtful; see the notes after them.", "values": {"sites": {"Y": {"Vzz_1e21_V_per_m2": -11.3, "asymmetry": 0.26}, "Al": {"Vzz_1e21_V_per_m2": 2.35, "asymmetry": 0.05, "Vzz_axis": "along c", "isotope": "27Al", "quadrupole_coupling_size_MHz": 8.35, "highest_NQR_line_MHz": 2.5}, "C": {"Vzz_1e21_V_per_m2": -0.96, "asymmetry": 0.77}}}, "structure": {"cell": {"a": 3.4, "b": 11.404, "c": 5.035}, "sites": [["Y", "4c", 0, 0.1723, 0.25], ["Al", "4c", 0, 0.4293, 0.25], ["C", "4c", 0, 0.8277, 0.25]], "relaxed_in": "r²SCAN+rVV10", "starting_structure": "a calculated one from the Materials Cloud three-dimensional crystals database, as copied in the data set Massive Atomic Diversity"}, "ground_state": {"method": "r²SCAN+rVV10", "program": "dft", "energy_above_hull_meV_per_atom": 4, "magnetic_order": "none"}, "notes_on_the_results": {"notes": ["By Löwdin's projections, Al's p orbital along the axis of Vzz holds 0.73 electrons, and the two across it 0.66 each on average. These counts move charge from anions to cations, so they compare only between sites with like neighbours, and to about 0.03 electron. So small an imbalance says little about the gradient.", "At Y and C, a coarser mesh of k-points may change the gradient by up to a quarter, or by 0.04 × 10²¹ V/m² where it is small."]}, "run_times": {"this_property": ["r²SCAN+rVV10 single point with electric field gradients, 2 runs (6 atoms): 4 s (2,100 k-points) and 6 s (4,224 k-points) on 16 vCPUs (AMD EPYC).", "r²SCAN+rVV10 single point (6 atoms, 900 k-points): 20 s on 4 vCPUs (Intel Xeon).", "Together these used 4.0 vCPU-minutes."]}}